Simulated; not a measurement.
{"formula": "La2NiIn10", "space_group": "I4/mmm", "property": "optical response and colour of a metal", "method": {"name": "r²SCAN", "program": "dft", "known_error": "In our tests on 21 metals, its reflectance near 633 nm missed the measured one by 4 percentage points in the median, but by 19 to 28 in copper, TiN and AuAl₂, and in an earlier test by 38 in VN."}, "notes": ["The spectrum is that of independent particles, without local fields or spin–orbit coupling. The free electrons' damping isn't calculated, but taken as 0.1 eV. The transitions between bands are smeared by 0.1 eV, and their lifetimes, which would smooth peaks and dips, are left out.", "A reflectance is a flat surface's at normal incidence, and the colour is that of its mirror reflection in daylight. They and ε are means over polarisations. The film is free-standing and has that mean ε, and the sunlight is AM1.5G. The sphere is far smaller than the wavelength, and a value for a range is a mean over photon energy. The dip is the lowest clear local minimum from 390 to 750 nm, and its place is only rough.", "r²SCAN misplaces the f levels of La, so the transitions from or to them are unreliable.", "The lowest plasmon is taken as the first energy at which ε₁ rises through zero with an ε₂ under 2, or under 5 if that zero is sharp. The strongest peak of energy loss can lie far higher. Over 8 eV ε₁ often grazes zero, so the plasmon can be many eV wide, and another zero could have counted. Its energy hasn't been tested against measurement."], "values": {"unscreened_plasma_energy_of_free_electrons_eV": 3.48, "least_unscreened_plasma_energy_over_polarisations_eV": 1.66, "polarisation_of_plasmon_and_onset": "across c", "lowest_plasmon_eV": 11.75, "interband_onset_eV": null, "reflectance_percent": {"450 nm": 65, "550 nm": 59, "633 nm": 63, "650 nm": 64}, "permittivity_at_633_nm": {"ε1": -6.4, "ε2": 27}, "dip_in_reflectance": {"wavelength_nm": 530, "reflectance_percent": 59}, "interband_ε2": {"0.5 eV": 69, "0.75 eV": 41, "1 eV": 32, "1.25 eV": 38, "1.5 eV": 40, "2 eV": 26, "3 eV": 16, "5 eV": 4.9}, "plasmonic_quality_−ε1/ε2_at_633_nm": 0.23, "colour_CIELAB": {"L*": 82, "a*": 3, "b*": -3, "C*": 5}, "sunlight_absorbed_by_an_opaque_piece_percent": 36, "daylight_through_a_10_nm_film_percent": 17, "width_of_hyperbolic_range_eV": 0.0, "absorption_of_a_small_sphere_in_water_um2_per_um3": {"400 to 700 nm": 11, "700 to 1350 nm": 3.7}, "mean_interband_ε2_from_800_to_2500_nm": 41}, "structure": {"cell": {"a": 4.739, "c": 30.059}, "sites": [["La", "4e", 0, 0, 0.1357], ["Ni", "2a", 0, 0, 0], ["In", "4d", 0, 0.5, 0.25], ["In", "4e", 0, 0, 0.3056], ["In", "4e", 0, 0, 0.3956], ["In", "8g", 0, 0.5, 0.0471]], "relaxed_in": "r²SCAN", "starting_structure": "a guess, made by putting other elements into another crystal's structure, and relaxing or resizing it with learned potentials"}, "ground_state": {"method": "r²SCAN", "program": "dft", "energy_above_hull_meV_per_atom": 70, "magnetic_order": "none"}, "notes_on_the_results": {"notes": ["The free electrons' plasma energy is 3.48 eV (4.1 across c and 1.7 along c). The plasmon is given for light polarised across c, where the crystal conducts best. That polarisation's ε₁ first rises through zero at 1.12 eV, but with an ε₂ of 31 that is too damped to count as a plasmon. The lowest zero that is sharp, or has little loss, is the plasmon at 11.75 eV.", "Up to 8 eV, the mean ε₂ of the transitions between bands has a local peak of 41 at 1.4 eV. For light polarised across c, the ε₂ of the transitions between bands is already over 1 at 0.3 eV, the lowest energy that is looked at, so no onset is given. A clear window, in which it stays under 1 just above the plasmon, is looked for only where the plasmon lies under 5 eV.", "At 633 nm, depending on the polarisation, it reflects 62% across c and 65% along c, a contrast of 2 points by the unrounded values.", "The absorption of a small sphere of it in water has no strong, clear peak between 0.5 and 5 eV, but rises to 88 μm² per μm³ by 5 eV. The sphere's plasmon needs ε₁ near −3.5 and a small ε₂.", "From 0.3 eV, the lowest energy that is looked at, to 1.11 eV, ε₁ is negative for one polarisation and positive for another, and that is the widest of several such stretches. But to count as hyperbolic it has to be larger in size than ε₂ in both, and no such range is 0.05 eV wide. Within that stretch it comes nearest at 0.73 eV, where ε is −28 + 51i across c and 19 + 34i along c."]}, "run_times": {"this_property": ["r²SCAN single point with independent-particle optics (13 atoms, 243 k-points, 209 bands, k·p interpolation between the k-points): 4.1 min on 4 vCPUs (Intel Xeon)."]}}